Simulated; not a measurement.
{"material": "ScAu on c-BN(110)", "family": "contacts to nitride semiconductors", "design": {"semiconductor": "c-BN", "face": "(110)", "contact": "ScAu"}, "name": "ScAu on c-BN(110)", "semiconductor": "c-BN", "semiconductor_face": "(110)", "contact": "ScAu", "contact_structure": "relaxed from COD 1510291", "contact_space_group": "Pm-3m", "spin": "none, so any magnetic order is left out", "terminating_element": null, "segregated_element": null, "method": "Periodic cells of alternating semiconductor and contact, each with two interfaces and its own orientation of the contact, which takes the strain. The learned potential PET-MAD chose each cell's endings and arrangement. Our DFT code then relaxed all but the semiconductor's middle in r²SCAN (PAW, 480 eV). A barrier joins r²SCAN's Fermi level to the bulk's HSE06 band edges through the electrostatic potential in that middle, with spin–orbit coupling in the valence edge. It and the interface energy are means of the cell's two interfaces. The interface energy is against the bulk semiconductor and the strained contact, whose strain energy is the learned potential's, at the chemical potentials given, which are in the middle of any range that is left free, and against the pure element for any added atoms. That with no reservoir has each cell at the potentials that favour it least, of those that the two crystals allow. A relaxation has settled once its forces are under 0.12 eV/Å and the next step promises under 0.03 eV, or once they are under 0.35 eV/Å and two steps have gained under 0.03 eV.", "check_against_measurements": {"summary": "This method failed its comparison with measurements on such contacts. Against published electron barriers of 13 contacts on GaN and AlN, it was 1.16 eV off (root mean square), though studies of n-type and p-type layers differ by more than that among themselves. Within one study, the difference between two contacts was 1.00 eV off, which is worse than the 0.42 eV of predicting none. AlGaN₂, BN, most compounds and interface energies are unchecked. That comparison came before the search was made to favour stoichiometric faces, and a rerun of most of its cases was still worse than predicting none. The calculated gaps of GaN and AlN are 3.15 and 5.61 eV, against a measured 3.43 (Liu et al., MRS Proceedings) and 6.02 (Physical Review B 82, 075208, 2010). So these values are this method's, and aren't known to be a real contact's.", "properties": {}}, "notes": ["every interface is clean and at 0 K; the search lets the outer 3 to 4 Å of each crystal mix, which for a reactive metal can take up most or all of the contact, as that may be only 11 Å thick", "the search is short and can miss the lowest arrangement, and the barriers have no image lowering or band bending", "the k-mesh is shifted to leave out the zone's centre, so states at a band's very edge aren't sampled; a negative barrier means that the Fermi level lies in the band, and its size is rough", "VASP supplied the band edges' small steps from the k-mesh to the true extrema, and the spin–orbit shift", "in choosing the cells, any more or less N than a stoichiometric face has was priced at whichever end of the semiconductor's range of chemical potentials favours it least"], "electron_barrier_eV": 2.85, "hole_barrier_eV": 2.93, "hse06_band_gap_eV": 5.78, "interface_energy_J_per_m2": 2.34, "interface_energy_with_no_reservoir_J_per_m2": 2.99, "values_are": "means over the cells", "cells_without_a_result": 0, "barrier_standard_error_eV": 0.16, "barrier_standard_error_is": "from the 0.27 eV by which such a contact's cells usually scatter", "chemical_potentials_against_the_elements_eV": {"B": -1.32, "N": -1.32, "Sc": -0.88, "Au": -0.88}, "cells": [{"contact_face": "(100)", "contact_strains_percent": [1.3, -4.5], "area_angstrom2": 55.4, "formula": "Au20B89N90Sc25", "electron_barrier_eV": 3.0, "hole_barrier_eV": 2.78, "interface_energy_J_per_m2": 2.29, "k_mesh": [4, 4, 1], "largest_force_eV_per_angstrom": 0.272, "relaxation_settled": true, "thickest_mixed_layer_angstrom": 0.2, "contact_atoms": 45, "contact_atoms_over_3.6_angstrom_from_the_semiconductors": 33, "structure_from_the_learned_potential": {"lattice_angstrom": [[0.0, 7.227, 0.0], [-7.665, 0.0, 0.0], [0.311, -0.063, 35.424]], "species": ["Au", "Au", "Au", "Au", "Au", "Sc", "Sc", "Sc", "Sc", "Sc", "N", "N", "N", "B", "N", "N", "B", "N", "B", "B", "B", "B", "N", "B", "N", "N", "N", "B", "B", "B", "B", "N", "N", "B", "N", "N", "B", "N", "B", "B", "N", "N", "N", "B", "B", "B", "B", "B", "N", "N", "N", "B", "B", "N", "N", "N", "B", "N", "N", "N", "N", "N", "N", "B", "B", "B", "B", "B", "B", "N", "N", "N", "N", "N", "N", "B", "B", "B", "B", "B", "B", "N", "N", "N", "N", "N", "N", "B", "B", "B", "B", "B", "B", "N", "N", "N", "N", "N", "N", "B", "B", "B", "B", "B", "B", "N", "N", "N", "N", "N", "N", "B", "B", "B", "B", "B", "B", "N", "N", "N", "N", "N", "N", "B", "B", "B", "B", "B", "B", "N", "B", "B", "B", "N", "B", "B", "B", "N", "N", "N", "N", "B", "B", "N", "N", "N", "B", "N", "B", "B", "N", "N", "B", "B", "B", "B", "B", "N", "B", "N", "N", "N", "N", "B", "N", "B", "N", "N", "B", "B", "N", "N", "B", "B", "N", "N", "B", "B", "B", "B", "N", "N", "B", "N", "B", "N", "N", "N", "Sc", "B", "Sc", "Sc", "Sc", "Sc", "Au", "Au", "Au", "Au", "Au", "Sc", "Sc", "Sc", "Sc", "Sc", "Au", "Au", "Au", "Au", "Au", "Sc", "Sc", "Sc", "Sc", "Sc", "Au", "Au", "Au", "Au", "Au", "Sc", "Sc", "Sc", "Sc", "Sc"], "cartesian_positions_angstrom": [[-1.212, 3.185, -12.02], [-6.013, 4.527, -12.009], [-4.403, 1.757, -11.978], [-7.509, 0.26, -11.802], [-2.663, 6.301, -11.617], [-3.749, 4.098, -10.362], [-0.411, 5.076, -10.128], [-2.334, 1.469, -10.06], [-6.44, 2.37, -10.06], [-5.102, 6.741, -9.089], [-6.481, 0.934, -8.408], [-3.678, 0.863, -8.411], [-6.419, 4.536, -8.346], [-5.122, 3.694, -8.304], [-3.853, 4.554, -8.309], [-1.277, 0.794, -8.301], [-2.541, 3.712, -8.272], [-1.278, 4.557, -8.252], [-0.022, 3.729, -8.18], [-7.65, 0.178, -8.084], [-2.536, 0.126, -8.002], [-3.83, 1.785, -7.098], [-5.108, 2.678, -7.097], [-6.38, 1.793, -7.072], [-2.557, 2.706, -7.058], [-0.008, 2.703, -7.038], [-7.658, 6.332, -7.023], [-6.372, 5.422, -6.988], [-1.28, 1.839, -6.994], [-3.861, 5.411, -6.996], [-1.279, 5.429, -6.985], [-2.563, 6.298, -6.987], [-5.114, 6.253, -6.982], [-5.11, -0.018, -5.775], [-3.834, 0.906, -5.771], [-6.383, 0.907, -5.766], [-5.103, 3.588, -5.755], [-6.387, 4.488, -5.748], [-2.558, 3.617, -5.74], [0.001, 3.617, -5.725], [-1.279, 0.918, -5.735], [-3.834, 4.497, -5.744], [-1.275, 4.517, -5.732], [-7.656, 0.018, -5.713], [-2.562, 0.012, -5.697], [-3.828, 1.804, -4.472], [-6.382, 1.808, -4.471], [-6.382, 5.419, -4.47], [-2.551, 2.709, -4.479], [-5.105, 2.698, -4.48], [-7.665, 6.324, -4.471], [-3.843, 5.418, -4.464], [-1.28, 5.423, -4.462], [-5.114, 6.324, -4.471], [-2.562, 6.322, -4.463], [0.0, 2.709, -4.472], [-1.276, 1.816, -4.45], [-1.278, 4.517, -3.194], [-1.278, 0.903, -3.194], [-6.387, 4.517, -3.194], [-6.387, 0.903, -3.194], [-3.832, 4.517, -3.194], [-3.832, 0.903, -3.194], [0.0, 0.0, -3.194], [0.0, 3.613, -3.194], [-5.11, 0.0, -3.194], [-5.11, 3.613, -3.194], [-2.555, 0.0, -3.194], [-2.555, 3.613, -3.194], [0.0, 6.323, -1.916], [0.0, 2.71, -1.916], [-5.11, 6.323, -1.916], [-5.11, 2.71, -1.916], [-2.555, 6.323, -1.916], [-2.555, 2.71, -1.916], [-6.387, 1.807, -1.916], [-6.387, 5.42, -1.916], [-3.832, 1.807, -1.916], [-3.832, 5.42, -1.916], [-1.278, 1.807, -1.916], [-1.278, 5.42, -1.916], [-6.387, 0.903, -0.639], [-6.387, 4.517, -0.639], [-3.832, 0.903, -0.639], [-3.832, 4.517, -0.639], [-1.278, 0.903, -0.639], [-1.278, 4.517, -0.639], [-5.11, 3.613, -0.639], [-5.11, 7.227, -0.639], [-2.555, 3.613, -0.639], [-2.555, 7.227, -0.639], [0.0, 3.613, -0.639], [0.0, 7.227, -0.639], [-5.11, 2.71, 0.639], [-5.11, 6.323, 0.639], [-2.555, 2.71, 0.639], [-2.555, 6.323, 0.639], [-7.665, 2.71, 0.639], [-7.665, 6.323, 0.639], [-3.832, 5.42, 0.639], [-3.832, 1.807, 0.639], [-1.278, 5.42, 0.639], [-1.278, 1.807, 0.639], [-6.387, 5.42, 0.639], [-6.387, 1.807, 0.639], [-3.832, 4.517, 1.916], [-3.832, 0.903, 1.916], [-1.278, 4.517, 1.916], [-1.278, 0.903, 1.916], [-6.387, 4.517, 1.916], [-6.387, 0.903, 1.916], [-2.555, 0.0, 1.916], [-2.555, 3.613, 1.916], [0.0, 0.0, 1.916], [0.0, 3.613, 1.916], [-5.11, 0.0, 1.916], [-5.11, 3.613, 1.916], [-2.555, 6.323, 3.194], [-2.555, 2.71, 3.194], [0.0, 6.323, 3.194], [0.0, 2.71, 3.194], [-5.11, 6.323, 3.194], [-5.11, 2.71, 3.194], [-1.278, 1.807, 3.194], [-1.278, 5.42, 3.194], [-6.387, 1.807, 3.194], [-6.387, 5.42, 3.194], [-3.832, 1.807, 3.194], [-3.832, 5.42, 3.194], [-1.28, 0.895, 4.468], [-2.558, -0.002, 4.464], [-7.667, 3.61, 4.466], [-2.56, 3.61, 4.467], [-3.835, 4.513, 4.472], [-5.108, -0.001, 4.466], [-5.111, 3.615, 4.467], [0.004, 0.008, 4.457], [-6.392, 4.513, 4.472], [-1.282, 4.508, 4.468], [-3.834, 0.898, 4.472], [-6.383, 0.898, 4.473], [-6.392, 5.432, 5.711], [-1.283, 1.803, 5.73], [-2.554, 6.31, 5.739], [-0.007, 2.702, 5.744], [-2.561, 2.7, 5.744], [-3.837, 5.414, 5.741], [-5.114, 6.32, 5.744], [-1.277, 5.414, 5.733], [-3.837, 1.794, 5.743], [-7.671, 6.327, 5.739], [-5.11, 2.704, 5.75], [-6.386, 1.802, 5.744], [-0.018, 3.607, 6.984], [-2.56, -0.014, 6.981], [-2.558, 3.611, 6.989], [-7.668, 0.011, 6.993], [-1.284, 0.89, 7.019], [-5.102, 3.599, 7.018], [-1.285, 4.519, 7.026], [-3.829, 4.499, 7.021], [-3.835, 0.876, 7.039], [-6.403, 4.494, 7.03], [-5.123, -0.012, 7.033], [-6.396, 0.894, 7.042], [-6.39, 5.54, 8.092], [-2.56, 2.696, 8.282], [-0.005, 2.689, 8.278], [-1.278, 1.807, 8.278], [-3.836, 1.799, 8.275], [-5.14, 6.24, 8.285], [-5.1, 2.68, 8.3], [-3.869, 5.4, 8.303], [-1.279, 5.413, 8.31], [-2.572, 6.302, 8.319], [-7.656, 6.298, 8.329], [-6.375, 1.774, 8.348], [-2.54, 0.158, 9.352], [-7.657, 3.68, 9.386], [-2.575, 3.682, 9.443], [-1.273, 0.858, 9.553], [-3.851, 4.525, 9.592], [-7.62, 0.105, 9.582], [-1.26, 4.446, 9.608], [-5.016, 3.511, 9.624], [-3.73, 0.962, 9.649], [-6.458, 1.023, 9.673], [-6.427, 4.135, 9.974], [-5.196, 6.787, 10.458], [-3.971, 2.033, 10.674], [-6.363, 2.339, 11.414], [-0.194, 5.238, 11.428], [-1.885, 1.115, 11.574], [-3.466, 4.009, 11.695], [-4.286, 1.367, 12.951], [-7.115, 0.178, 13.179], [-0.908, 3.177, 13.234], [-2.362, 6.063, 13.245], [-5.702, 4.551, 13.342], [-4.779, 6.688, 14.841], [-3.287, 3.734, 14.912], [-1.747, 0.958, 14.932], [-0.244, 5.313, 14.977], [-6.31, 2.326, 14.886], [-4.059, 1.615, 16.717], [-2.584, 5.964, 16.63], [-0.939, 3.094, 16.586], [-7.069, 0.23, 16.7], [-5.564, 4.536, 16.58], [-4.824, 6.66, 18.396], [-3.273, 3.788, 18.393], [-1.719, 0.923, 18.393], [-0.242, 5.252, 18.393], [-6.334, 2.423, 18.394], [-4.068, 1.576, 20.149], [-2.607, 6.008, 20.136], [-0.963, 3.099, 20.149], [-7.021, 0.178, 20.092], [-5.591, 4.581, 20.216], [-4.786, 6.665, 22.078], [-3.254, 3.82, 21.809], [-1.743, 0.92, 21.843], [-0.267, 5.333, 21.84], [-6.356, 2.309, 21.821]]}, "structure_relaxed_in_r2scan": {"lattice_angstrom": [[0.0, 7.227, 0.0], [-7.665, 0.0, 0.0], [0.414, 0.039, 35.388]], "species": ["Au", "Au", "Au", "Au", "Au", "Sc", "Sc", "Sc", "Sc", "Sc", "N", "N", "N", "B", "N", "N", "B", "N", "B", "B", "B", "B", "N", "B", "N", "N", "N", "B", "B", "B", "B", "N", "N", "B", "N", "N", "B", "N", "B", "B", "N", "N", "N", "B", "B", "B", "B", "B", "N", "N", "N", "B", "B", "N", "N", "N", "B", "N", "N", "N", "N", "N", "N", "B", "B", "B", "B", "B", "B", "N", "N", "N", "N", "N", "N", "B", "B", "B", "B", "B", "B", "N", "N", "N", "N", "N", "N", "B", "B", "B", "B", "B", "B", "N", "N", "N", "N", "N", "N", "B", "B", "B", "B", "B", "B", "N", "N", "N", "N", "N", "N", "B", "B", "B", "B", "B", "B", "N", "N", "N", "N", "N", "N", "B", "B", "B", "B", "B", "B", "N", "B", "B", "B", "N", "B", "B", "B", "N", "N", "N", "N", "B", "B", "N", "N", "N", "B", "N", "B", "B", "N", "N", "B", "B", "B", "B", "B", "N", "B", "N", "N", "N", "N", "B", "N", "B", "N", "N", "B", "B", "N", "N", "B", "B", "N", "N", "B", "B", "B", "B", "N", "N", "B", "N", "B", "N", "N", "N", "Sc", "B", "Sc", "Sc", "Sc", "Sc", "Au", "Au", "Au", "Au", "Au", "Sc", "Sc", "Sc", "Sc", "Sc", "Au", "Au", "Au", "Au", "Au", "Sc", "Sc", "Sc", "Sc", "Sc", "Au", "Au", "Au", "Au", "Au", "Sc", "Sc", "Sc", "Sc", "Sc"], "cartesian_positions_angstrom": [[-1.299, 3.181, -12.078], [-6.132, 4.537, -12.038], [-4.436, 1.776, -11.918], [-7.61, 0.292, -11.829], [-2.798, 6.382, -11.592], [-3.836, 4.172, -10.372], [-0.611, 5.058, -10.172], [-2.328, 1.588, -10.004], [-6.494, 2.432, -10.015], [-5.065, 6.805, -9.062], [-6.485, 0.955, -8.395], [-3.666, 0.903, -8.37], [-6.423, 4.513, -8.334], [-5.126, 3.713, -8.28], [-3.871, 4.583, -8.307], [-1.277, 0.814, -8.277], [-2.551, 3.713, -8.345], [-1.288, 4.575, -8.239], [-0.04, 3.734, -8.206], [-7.654, 0.207, -8.065], [-2.531, 0.131, -7.999], [-3.826, 1.814, -7.104], [-5.108, 2.702, -7.079], [-6.376, 1.813, -7.08], [-2.56, 2.735, -7.051], [-0.01, 2.718, -7.034], [-7.65, 6.341, -7.025], [-6.37, 5.432, -7.009], [-1.289, 1.864, -7.022], [-3.866, 5.424, -7.007], [-1.276, 5.441, -7.007], [-2.561, 6.305, -6.983], [-5.118, 6.272, -6.978], [-5.112, -0.002, -5.783], [-3.836, 0.914, -5.772], [-6.386, 0.918, -5.768], [-5.105, 3.603, -5.752], [-6.39, 4.502, -5.746], [-2.559, 3.622, -5.75], [-0.002, 3.624, -5.731], [-1.284, 0.928, -5.742], [-3.832, 4.503, -5.739], [-1.276, 4.527, -5.732], [-7.659, 0.03, -5.719], [-2.567, 0.021, -5.71], [-3.837, 1.803, -4.483], [-6.388, 1.807, -4.477], [-6.378, 5.422, -4.469], [-2.559, 2.709, -4.474], [-5.113, 2.702, -4.476], [-7.663, 6.326, -4.471], [-3.837, 5.418, -4.468], [-1.278, 5.421, -4.464], [-5.107, 6.327, -4.471], [-2.556, 6.328, -4.465], [-0.005, 2.708, -4.468], [-1.283, 1.814, -4.46], [-1.278, 4.517, -3.194], [-1.278, 0.903, -3.194], [-6.387, 4.517, -3.194], [-6.387, 0.903, -3.194], [-3.832, 4.517, -3.194], [-3.832, 0.903, -3.194], [0.0, 0.0, -3.194], [0.0, 3.613, -3.194], [-5.11, 0.0, -3.194], [-5.11, 3.613, -3.194], [-2.555, 0.0, -3.194], [-2.555, 3.613, -3.194], [0.0, 6.323, -1.916], [0.0, 2.71, -1.916], [-5.11, 6.323, -1.916], [-5.11, 2.71, -1.916], [-2.555, 6.323, -1.916], [-2.555, 2.71, -1.916], [-6.387, 1.807, -1.916], [-6.387, 5.42, -1.916], [-3.832, 1.807, -1.916], [-3.832, 5.42, -1.916], [-1.278, 1.807, -1.916], [-1.278, 5.42, -1.916], [-6.387, 0.903, -0.639], [-6.387, 4.517, -0.639], [-3.832, 0.903, -0.639], [-3.832, 4.517, -0.639], [-1.278, 0.903, -0.639], [-1.278, 4.517, -0.639], [-5.11, 3.613, -0.639], [-5.11, 7.227, -0.639], [-2.555, 3.613, -0.639], [-2.555, 7.227, -0.639], [0.0, 3.613, -0.639], [0.0, 7.227, -0.639], [-5.11, 2.71, 0.639], [-5.11, 6.323, 0.639], [-2.555, 2.71, 0.639], [-2.555, 6.323, 0.639], [-7.665, 2.71, 0.639], [-7.665, 6.323, 0.639], [-3.832, 5.42, 0.639], [-3.832, 1.807, 0.639], [-1.278, 5.42, 0.639], [-1.278, 1.807, 0.639], [-6.387, 5.42, 0.639], [-6.387, 1.807, 0.639], [-3.832, 4.517, 1.916], [-3.832, 0.903, 1.916], [-1.278, 4.517, 1.916], [-1.278, 0.903, 1.916], [-6.387, 4.517, 1.916], [-6.387, 0.903, 1.916], [-2.555, 0.0, 1.916], [-2.555, 3.613, 1.916], [0.0, 0.0, 1.916], [0.0, 3.613, 1.916], [-5.11, 0.0, 1.916], [-5.11, 3.613, 1.916], [-2.555, 6.323, 3.194], [-2.555, 2.71, 3.194], [0.0, 6.323, 3.194], [0.0, 2.71, 3.194], [-5.11, 6.323, 3.194], [-5.11, 2.71, 3.194], [-1.278, 1.807, 3.194], [-1.278, 5.42, 3.194], [-6.387, 1.807, 3.194], [-6.387, 5.42, 3.194], [-3.832, 1.807, 3.194], [-3.832, 5.42, 3.194], [-1.276, 0.897, 4.464], [-2.556, -0.001, 4.467], [-7.669, 3.61, 4.47], [-2.555, 3.612, 4.468], [-3.83, 4.518, 4.467], [-5.115, -0.002, 4.474], [-5.109, 3.615, 4.467], [0.004, -0.001, 4.474], [-6.392, 4.512, 4.468], [-1.279, 4.52, 4.473], [-3.834, 0.9, 4.467], [-6.389, 0.904, 4.474], [-6.385, 5.42, 5.744], [-1.279, 1.802, 5.734], [-2.55, 6.321, 5.743], [-0.006, 2.704, 5.746], [-2.554, 2.708, 5.743], [-3.836, 5.42, 5.745], [-5.112, 6.321, 5.746], [-1.269, 5.424, 5.754], [-3.837, 1.803, 5.738], [-7.66, 6.326, 5.757], [-5.11, 2.708, 5.742], [-6.386, 1.802, 5.758], [-0.004, 3.616, 7.001], [-2.548, 0.006, 6.997], [-2.555, 3.626, 7.007], [-7.65, 0.005, 7.044], [-1.273, 0.906, 7.017], [-5.098, 3.615, 7.013], [-1.277, 4.529, 7.029], [-3.822, 4.521, 7.01], [-3.829, 0.887, 7.019], [-6.394, 4.5, 7.022], [-5.123, -0.017, 7.059], [-6.381, 0.906, 7.048], [-6.376, 5.432, 8.272], [-2.561, 2.711, 8.272], [-0.012, 2.699, 8.287], [-1.281, 1.819, 8.293], [-3.833, 1.806, 8.261], [-5.126, 6.268, 8.28], [-5.082, 2.709, 8.285], [-3.86, 5.442, 8.306], [-1.27, 5.441, 8.338], [-2.564, 6.338, 8.322], [-7.646, 6.318, 8.342], [-6.361, 1.807, 8.353], [-2.533, 0.194, 9.352], [-7.685, 3.708, 9.384], [-2.597, 3.634, 9.499], [-1.271, 0.876, 9.567], [-3.836, 4.562, 9.55], [-7.615, 0.12, 9.64], [-1.286, 4.459, 9.59], [-5.021, 3.622, 9.544], [-3.725, 1.0, 9.645], [-6.468, 1.07, 9.657], [-6.403, 4.387, 9.692], [-5.23, 6.812, 10.398], [-3.818, 2.136, 10.617], [-6.278, 2.463, 11.363], [-0.255, 5.294, 11.364], [-1.704, 1.3, 11.578], [-3.499, 4.156, 11.669], [-4.167, 1.551, 12.903], [-7.017, 0.256, 13.054], [-0.902, 3.327, 13.254], [-2.316, 6.232, 13.114], [-5.743, 4.647, 13.28], [-4.727, 6.804, 14.74], [-3.29, 3.855, 14.875], [-1.764, 1.092, 14.894], [-0.257, 5.466, 14.934], [-6.298, 2.412, 14.826], [-4.04, 1.723, 16.732], [-2.593, 6.084, 16.597], [-0.884, 3.214, 16.558], [-7.095, 0.341, 16.663], [-5.595, 4.666, 16.457], [-4.856, 6.743, 18.349], [-3.275, 3.918, 18.354], [-1.712, 1.051, 18.354], [-0.238, 5.361, 18.359], [-6.312, 2.56, 18.344], [-4.072, 1.691, 20.047], [-2.602, 6.138, 20.117], [-0.96, 3.214, 20.113], [-7.03, 0.313, 20.038], [-5.607, 4.7, 20.229], [-4.781, 6.799, 22.06], [-3.258, 3.94, 21.789], [-1.77, 1.057, 21.786], [-0.266, 5.475, 21.807], [-6.325, 2.418, 21.794]]}}, {"contact_face": "(100)", "contact_strains_percent": [6.8, 0.7], "area_angstrom2": 36.9, "formula": "Au12B58N60Sc15", "electron_barrier_eV": 2.78, "hole_barrier_eV": 3.0, "interface_energy_J_per_m2": 1.94, "k_mesh": [6, 4, 1], "largest_force_eV_per_angstrom": 0.185, "relaxation_settled": true, "thickest_mixed_layer_angstrom": 0.0, "contact_atoms": 27, "contact_atoms_over_3.6_angstrom_from_the_semiconductors": 19, "structure_from_the_learned_potential": {"lattice_angstrom": [[-5.11, 0.0, 0.0], [-2.555, -7.227, 0.0], [-1.276, -1.213, 34.246]], "species": ["Sc", "Sc", "Sc", "Au", "Au", "Au", "Sc", "Sc", "Sc", "N", "N", "N", "N", "B", "B", "B", "B", "B", "N", "N", "N", "N", "B", "B", "B", "N", "N", "N", "N", "B", "B", "B", "B", "B", "N", "N", "B", "N", "N", "B", "B", "N", "N", "N", "B", "B", "N", "B", "N", "N", "N", "N", "B", "B", "B", "B", "N", "N", "N", "N", "B", "B", "B", "B", "N", "N", "N", "N", "B", "B", "B", "B", "N", "N", "N", "N", "B", "B", "B", "B", "N", "N", "N", "N", "B", "B", "B", "B", "N", "N", "N", "N", "B", "B", "B", "B", "B", "B", "N", "N", "N", "N", "B", "B", "B", "B", "B", "N", "N", "N", "N", "B", "B", "B", "N", "N", "N", "N", "B", "B", "B", "B", "B", "N", "N", "N", "N", "Sc", "Sc", "Sc", "Au", "Au", "Au", "Sc", "Sc", "Sc", "Au", "Au", "Au", "Sc", "Sc", "Sc", "Au", "Au", "Au"], "cartesian_positions_angstrom": [[-6.005, -4.622, -14.683], [-3.391, -7.056, -14.566], [-3.134, -2.224, -14.209], [-5.577, -2.199, -13.005], [-3.764, -4.797, -12.957], [-6.248, -6.836, -12.906], [-6.389, -4.332, -11.573], [-1.24, -0.131, -11.365], [-3.83, -2.199, -10.425], [-2.468, -0.858, -9.681], [-5.175, -0.853, -9.666], [-5.123, -4.599, -9.624], [-2.536, -4.599, -9.621], [-1.268, -1.624, -9.38], [-3.829, -5.271, -9.372], [-6.383, -5.29, -9.303], [0.0, -0.036, -8.342], [-2.55, -0.039, -8.345], [-6.385, -6.372, -8.321], [-3.832, -6.327, -8.316], [-1.27, -2.728, -8.307], [-3.828, -2.803, -8.282], [-5.093, -3.598, -8.231], [-2.561, -3.596, -8.232], [-3.829, -1.837, -7.05], [-5.109, -0.918, -7.051], [-2.552, -0.919, -7.05], [-5.12, -4.541, -7.007], [-2.542, -4.54, -7.01], [-1.275, -1.802, -6.984], [-3.83, -5.423, -6.982], [-6.386, -5.434, -6.958], [-2.555, -7.237, -5.747], [-5.105, -7.238, -5.746], [-3.839, -2.711, -5.745], [-3.832, -6.335, -5.758], [-5.117, -3.608, -5.722], [-6.384, -6.341, -5.742], [-1.282, -2.71, -5.743], [-2.557, -3.607, -5.724], [-3.835, -1.807, -4.461], [-5.112, -4.52, -4.471], [-2.557, -0.906, -4.475], [-5.114, -0.903, -4.475], [-3.832, -5.424, -4.468], [-6.389, -5.422, -4.456], [-2.556, -4.518, -4.47], [-1.278, -1.805, -4.461], [-6.387, -6.323, -3.194], [-3.832, -6.323, -3.194], [-3.832, -2.71, -3.194], [-1.278, -2.71, -3.194], [-5.11, -3.613, -3.194], [-2.555, -3.613, -3.194], [-2.555, 0.0, -3.194], [0.0, 0.0, -3.194], [-5.11, -4.517, -1.916], [-2.555, -4.517, -1.916], [-2.555, -0.903, -1.916], [-5.11, -0.903, -1.916], [-3.832, -1.807, -1.916], [-1.278, -1.807, -1.916], [-3.832, -5.42, -1.916], [-6.387, -5.42, -1.916], [-3.832, -2.71, -0.639], [-1.278, -2.71, -0.639], [-3.832, -6.323, -0.639], [-6.387, -6.323, -0.639], [-2.555, 0.0, -0.639], [0.0, 0.0, -0.639], [-2.555, -3.613, -0.639], [-5.11, -3.613, -0.639], [-2.555, -0.903, 0.639], [-5.11, -0.903, 0.639], [-2.555, -4.517, 0.639], [-5.11, -4.517, 0.639], [-3.832, -5.42, 0.639], [-6.387, -5.42, 0.639], [-1.278, -1.807, 0.639], [-3.832, -1.807, 0.639], [-3.832, -6.323, 1.916], [-6.387, -6.323, 1.916], [-1.278, -2.71, 1.916], [-3.832, -2.71, 1.916], [-2.555, -3.613, 1.916], [-5.11, -3.613, 1.916], [0.0, 0.0, 1.916], [-2.555, 0.0, 1.916], [-2.555, -4.517, 3.194], [-5.11, -4.517, 3.194], [-5.11, -0.903, 3.194], [-2.555, -0.903, 3.194], [-1.278, -1.807, 3.194], [-3.832, -1.807, 3.194], [-6.387, -5.42, 3.194], [-3.832, -5.42, 3.194], [-2.556, -7.223, 4.45], [-5.114, -7.221, 4.447], [-1.277, -2.728, 4.467], [-3.836, -6.322, 4.469], [-3.833, -2.728, 4.473], [-6.392, -6.319, 4.476], [-2.55, -3.629, 4.469], [-5.113, -3.628, 4.464], [-1.279, -1.818, 5.694], [-3.831, -1.807, 5.707], [-3.836, -5.41, 5.714], [-5.12, -0.924, 5.73], [-2.546, -0.92, 5.73], [-5.116, -4.529, 5.765], [-2.56, -4.529, 5.775], [-6.392, -5.44, 5.776], [-2.539, -7.208, 6.951], [-5.123, -7.204, 6.948], [-6.386, -6.405, 7.006], [-3.832, -6.34, 7.033], [-3.837, -2.707, 7.037], [-1.279, -2.761, 7.05], [-5.107, -3.646, 7.062], [-2.564, -3.641, 7.068], [-1.281, -1.673, 8.022], [-3.835, -1.646, 8.084], [-3.84, -5.268, 8.13], [-5.132, -0.983, 8.338], [-2.54, -0.983, 8.341], [-5.033, -4.476, 8.377], [-2.648, -4.476, 8.387], [-6.393, -5.808, 9.15], [-3.864, -3.766, 10.093], [-1.294, -0.696, 10.289], [-1.384, -3.222, 11.613], [-3.942, -1.201, 11.663], [-4.673, -5.804, 11.743], [-7.113, -5.842, 12.921], [-4.245, -3.442, 13.328], [-1.739, -1.01, 13.373], [-4.347, -1.011, 14.876], [-4.741, -5.828, 14.869], [-1.668, -3.475, 14.838], [-1.924, -1.024, 16.51], [-7.173, -5.846, 16.349], [-4.351, -3.443, 16.592], [-4.594, -1.081, 18.131], [-4.758, -5.819, 18.101], [-1.668, -3.433, 18.094]]}, "structure_relaxed_in_r2scan": {"lattice_angstrom": [[-5.11, 0.0, 0.0], [-2.555, -7.227, 0.0], [-1.238, -1.189, 34.235]], "species": ["Sc", "Sc", "Sc", "Au", "Au", "Au", "Sc", "Sc", "Sc", "N", "N", "N", "N", "B", "B", "B", "B", "B", "N", "N", "N", "N", "B", "B", "B", "N", "N", "N", "N", "B", "B", "B", "B", "B", "N", "N", "B", "N", "N", "B", "B", "N", "N", "N", "B", "B", "N", "B", "N", "N", "N", "N", "B", "B", "B", "B", "N", "N", "N", "N", "B", "B", "B", "B", "N", "N", "N", "N", "B", "B", "B", "B", "N", "N", "N", "N", "B", "B", "B", "B", "N", "N", "N", "N", "B", "B", "B", "B", "N", "N", "N", "N", "B", "B", "B", "B", "B", "B", "N", "N", "N", "N", "B", "B", "B", "B", "B", "N", "N", "N", "N", "B", "B", "B", "N", "N", "N", "N", "B", "B", "B", "B", "B", "N", "N", "N", "N", "Sc", "Sc", "Sc", "Au", "Au", "Au", "Sc", "Sc", "Sc", "Au", "Au", "Au", "Sc", "Sc", "Sc", "Au", "Au", "Au"], "cartesian_positions_angstrom": [[-6.03, -4.617, -14.658], [-3.394, -7.065, -14.57], [-3.153, -2.227, -14.211], [-5.561, -2.21, -12.95], [-3.776, -4.817, -12.876], [-6.234, -6.843, -12.904], [-6.425, -4.342, -11.525], [-1.259, -0.097, -11.324], [-3.853, -2.149, -10.412], [-2.472, -0.841, -9.654], [-5.194, -0.833, -9.633], [-5.136, -4.538, -9.604], [-2.526, -4.528, -9.592], [-1.278, -1.617, -9.377], [-3.828, -5.291, -9.503], [-6.383, -5.233, -9.272], [-0.006, 0.007, -8.359], [-2.548, 0.004, -8.369], [-6.386, -6.336, -8.315], [-3.832, -6.288, -8.312], [-1.277, -2.7, -8.297], [-3.835, -2.77, -8.275], [-5.098, -3.583, -8.268], [-2.568, -3.58, -8.269], [-3.832, -1.808, -7.067], [-5.109, -0.895, -7.043], [-2.556, -0.893, -7.045], [-5.125, -4.52, -7.004], [-2.541, -4.518, -7.004], [-1.278, -1.78, -7.009], [-3.832, -5.408, -7.015], [-6.388, -5.42, -6.976], [-2.556, -7.229, -5.756], [-5.108, -7.23, -5.754], [-3.831, -2.702, -5.745], [-3.832, -6.321, -5.752], [-5.104, -3.604, -5.738], [-6.386, -6.333, -5.739], [-1.275, -2.704, -5.748], [-2.557, -3.604, -5.737], [-3.833, -1.804, -4.472], [-5.11, -4.516, -4.467], [-2.552, -0.905, -4.472], [-5.111, -0.902, -4.473], [-3.832, -5.419, -4.468], [-6.386, -5.42, -4.463], [-2.553, -4.516, -4.467], [-1.276, -1.806, -4.47], [-6.387, -6.323, -3.194], [-3.832, -6.323, -3.194], [-3.832, -2.71, -3.194], [-1.278, -2.71, -3.194], [-5.11, -3.613, -3.194], [-2.555, -3.613, -3.194], [-2.555, 0.0, -3.194], [0.0, 0.0, -3.194], [-5.11, -4.517, -1.916], [-2.555, -4.517, -1.916], [-2.555, -0.903, -1.916], [-5.11, -0.903, -1.916], [-3.832, -1.807, -1.916], [-1.278, -1.807, -1.916], [-3.832, -5.42, -1.916], [-6.387, -5.42, -1.916], [-3.832, -2.71, -0.639], [-1.278, -2.71, -0.639], [-3.832, -6.323, -0.639], [-6.387, -6.323, -0.639], [-2.555, 0.0, -0.639], [0.0, 0.0, -0.639], [-2.555, -3.613, -0.639], [-5.11, -3.613, -0.639], [-2.555, -0.903, 0.639], [-5.11, -0.903, 0.639], [-2.555, -4.517, 0.639], [-5.11, -4.517, 0.639], [-3.832, -5.42, 0.639], [-6.387, -5.42, 0.639], [-1.278, -1.807, 0.639], [-3.832, -1.807, 0.639], [-3.832, -6.323, 1.916], [-6.387, -6.323, 1.916], [-1.278, -2.71, 1.916], [-3.832, -2.71, 1.916], [-2.555, -3.613, 1.916], [-5.11, -3.613, 1.916], [0.0, 0.0, 1.916], [-2.555, 0.0, 1.916], [-2.555, -4.517, 3.194], [-5.11, -4.517, 3.194], [-5.11, -0.903, 3.194], [-2.555, -0.903, 3.194], [-1.278, -1.807, 3.194], [-3.832, -1.807, 3.194], [-6.387, -5.42, 3.194], [-3.832, -5.42, 3.194], [-2.552, -7.218, 4.462], [-5.114, -7.216, 4.461], [-1.278, -2.717, 4.466], [-3.832, -6.316, 4.469], [-3.831, -2.71, 4.477], [-6.388, -6.316, 4.471], [-2.555, -3.617, 4.479], [-5.109, -3.616, 4.477], [-1.279, -1.804, 5.703], [-3.832, -1.798, 5.742], [-3.834, -5.394, 5.73], [-5.122, -0.906, 5.729], [-2.543, -0.905, 5.728], [-5.111, -4.506, 5.764], [-2.555, -4.509, 5.769], [-6.387, -5.421, 5.792], [-2.544, -7.195, 6.993], [-5.123, -7.195, 6.993], [-6.387, -6.385, 6.998], [-3.832, -6.311, 7.02], [-3.833, -2.675, 7.04], [-1.278, -2.721, 7.04], [-5.104, -3.606, 7.083], [-2.561, -3.608, 7.091], [-1.281, -1.613, 7.993], [-3.837, -1.684, 8.244], [-3.832, -5.227, 8.094], [-5.141, -0.914, 8.321], [-2.53, -0.917, 8.326], [-5.023, -4.447, 8.358], [-2.636, -4.458, 8.376], [-6.368, -5.764, 9.134], [-3.841, -3.713, 10.048], [-1.276, -0.738, 10.248], [-1.384, -3.253, 11.639], [-3.925, -1.232, 11.568], [-4.657, -5.81, 11.681], [-7.076, -5.871, 12.932], [-4.189, -3.448, 13.33], [-1.744, -0.997, 13.36], [-4.374, -0.988, 14.871], [-4.745, -5.83, 14.876], [-1.577, -3.473, 14.767], [-1.897, -1.011, 16.495], [-7.153, -5.822, 16.366], [-4.316, -3.43, 16.582], [-4.551, -1.077, 18.157], [-4.774, -5.803, 18.153], [-1.612, -3.397, 18.08]]}}, {"contact_face": "(110)", "contact_strains_percent": [6.8, 6.8], "area_angstrom2": 36.9, "formula": "Au12B64N64Sc12", "electron_barrier_eV": 2.77, "hole_barrier_eV": 3.01, "interface_energy_J_per_m2": 2.78, "k_mesh": [4, 4, 1], "largest_force_eV_per_angstrom": 0.247, "relaxation_settled": true, "thickest_mixed_layer_angstrom": 0.0, "contact_atoms": 24, "contact_atoms_over_3.6_angstrom_from_the_semiconductors": 16, "structure_from_the_learned_potential": {"lattice_angstrom": [[5.11, 3.613, 0.0], [-5.11, 3.613, 0.0], [-1.223, 1.814, 34.589]], "species": ["Sc", "Sc", "Au", "Au", "Au", "Au", "Sc", "Sc", "N", "N", "N", "N", "B", "B", "B", "B", "N", "N", "B", "B", "B", "N", "B", "N", "N", "N", "N", "N", "B", "B", "B", "B", "N", "N", "B", "B", "B", "B", "N", "N", "N", "B", "N", "N", "B", "B", "B", "N", "N", "N", "N", "N", "B", "B", "B", "B", "N", "N", "N", "N", "B", "B", "B", "B", "N", "N", "N", "N", "B", "B", "B", "B", "N", "N", "N", "N", "B", "B", "B", "B", "N", "N", "N", "N", "B", "B", "B", "B", "N", "N", "N", "N", "B", "B", "B", "B", "B", "B", "N", "B", "B", "N", "N", "N", "N", "N", "B", "N", "B", "B", "N", "B", "B", "B", "B", "B", "N", "N", "N", "N", "N", "B", "N", "B", "B", "B", "N", "N", "B", "B", "B", "B", "N", "N", "N", "N", "Sc", "Sc", "Au", "Au", "Au", "Au", "Sc", "Sc", "Sc", "Au", "Sc", "Au", "Sc", "Au", "Sc", "Au"], "cartesian_positions_angstrom": [[-1.32, 2.968, -14.073], [3.867, 2.936, -13.913], [1.21, 1.112, -13.964], [1.304, 4.989, -13.819], [-1.144, 4.7, -11.954], [-1.38, 1.207, -11.966], [1.284, 2.91, -11.51], [-3.813, 3.312, -11.404], [-2.589, 2.635, -9.583], [2.537, 2.669, -9.586], [0.039, 6.242, -9.581], [0.024, 2.669, -9.578], [1.281, 1.796, -9.482], [-1.265, 1.946, -9.449], [-1.288, 5.557, -9.447], [1.283, 5.517, -9.304], [-1.273, 0.873, -8.351], [-1.282, 4.478, -8.351], [2.558, 3.583, -8.318], [0.01, 3.588, -8.31], [-2.563, 3.602, -8.282], [1.287, 4.463, -8.283], [0.006, -0.005, -8.282], [-3.832, 4.465, -8.278], [-2.559, 2.693, -7.021], [-0.0, 6.309, -7.021], [2.561, 2.696, -7.029], [0.003, 2.69, -7.029], [-1.277, 1.802, -6.997], [-1.274, 5.408, -6.999], [1.284, 1.797, -7.0], [1.277, 5.413, -6.97], [-1.271, 4.506, -5.75], [-1.271, 0.899, -5.747], [0.004, 3.602, -5.738], [-2.548, 3.609, -5.73], [0.008, 0.002, -5.727], [2.565, 3.609, -5.737], [1.281, 4.509, -5.744], [1.287, 0.905, -5.745], [-0.003, 2.709, -4.469], [-1.275, 1.808, -4.459], [2.567, 2.709, -4.472], [-2.552, 2.709, -4.468], [-1.268, 5.418, -4.463], [1.282, 1.814, -4.457], [1.284, 5.418, -4.455], [0.006, 6.32, -4.469], [1.278, 4.517, -3.194], [-1.278, 4.517, -3.194], [-1.278, 0.903, -3.194], [1.278, 0.903, -3.194], [-2.555, 3.613, -3.194], [0.0, 0.0, -3.194], [0.0, 3.613, -3.194], [2.555, 3.613, -3.194], [-2.555, 2.71, -1.916], [0.0, 6.323, -1.916], [0.0, 2.71, -1.916], [2.555, 2.71, -1.916], [-1.278, 5.42, -1.916], [1.278, 1.807, -1.916], [1.278, 5.42, -1.916], [-1.278, 1.807, -1.916], [-1.278, 4.517, -0.639], [1.278, 0.903, -0.639], [1.278, 4.517, -0.639], [-1.278, 0.903, -0.639], [-5.11, 3.613, -0.639], [2.555, 3.613, -0.639], [-2.555, 3.613, -0.639], [0.0, 3.613, -0.639], [0.0, 6.323, 0.639], [2.555, 2.71, 0.639], [-2.555, 2.71, 0.639], [0.0, 2.71, 0.639], [1.278, 1.807, 0.639], [-1.278, 1.807, 0.639], [-1.278, 5.42, 0.639], [1.278, 5.42, 0.639], [1.278, 0.903, 1.916], [-1.278, 0.903, 1.916], [-1.278, 4.517, 1.916], [1.278, 4.517, 1.916], [2.555, 3.613, 1.916], [0.0, 3.613, 1.916], [-5.11, 3.613, 1.916], [-2.555, 3.613, 1.916], [2.555, 2.71, 3.194], [0.0, 2.71, 3.194], [0.0, 6.323, 3.194], [-2.555, 2.71, 3.194], [-1.278, 1.807, 3.194], [1.278, 5.42, 3.194], [1.278, 1.807, 3.194], [-1.278, 5.42, 3.194], [-2.552, 3.617, 4.453], [2.553, 3.622, 4.456], [1.278, 0.903, 4.466], [0.005, -0.0, 4.463], [0.001, 3.612, 4.458], [-1.272, 4.514, 4.465], [-1.271, 0.902, 4.472], [1.268, 4.516, 4.463], [-2.551, 2.698, 5.736], [2.562, 2.705, 5.736], [1.282, 1.81, 5.724], [0.003, 6.311, 5.748], [-1.272, 5.416, 5.723], [-1.268, 1.802, 5.735], [0.002, 2.702, 5.742], [1.278, 5.41, 5.727], [-2.559, 3.608, 6.964], [2.561, 3.605, 6.99], [0.0, -0.007, 6.997], [0.008, 3.608, 6.992], [1.275, 0.899, 7.019], [-1.274, 0.891, 7.02], [1.283, 4.504, 7.019], [-1.277, 4.498, 7.009], [2.558, 2.67, 8.273], [1.285, 1.814, 8.279], [-2.551, 2.66, 8.283], [-1.284, 5.417, 8.268], [-1.276, 1.783, 8.306], [1.282, 5.397, 8.304], [-0.005, 6.293, 8.35], [0.005, 2.688, 8.348], [-2.558, 3.728, 9.292], [-0.015, 0.142, 9.447], [0.007, 3.764, 9.448], [2.554, 3.61, 9.483], [3.81, 4.484, 9.571], [1.297, 4.484, 9.569], [-3.803, 4.451, 9.573], [-1.318, 4.456, 9.574], [-2.567, 5.141, 11.394], [2.55, 4.724, 11.506], [-0.142, 2.922, 11.943], [0.112, 6.616, 11.948], [-2.579, 3.203, 13.808], [2.57, 2.92, 13.954], [0.041, 1.158, 14.042], [-0.048, 4.754, 13.92], [-2.528, 4.745, 16.254], [0.199, 3.108, 16.218], [2.513, 4.908, 16.038], [-0.299, 6.492, 16.174], [0.016, 1.133, 18.34], [-2.237, 2.857, 18.4], [0.103, 4.899, 18.526], [2.441, 3.14, 18.353]]}, "structure_relaxed_in_r2scan": {"lattice_angstrom": [[5.11, 3.613, 0.0], [-5.11, 3.613, 0.0], [-1.224, 1.812, 34.391]], "species": ["Sc", "Sc", "Au", "Au", "Au", "Au", "Sc", "Sc", "N", "N", "N", "N", "B", "B", "B", "B", "N", "N", "B", "B", "B", "N", "B", "N", "N", "N", "N", "N", "B", "B", "B", "B", "N", "N", "B", "B", "B", "B", "N", "N", "N", "B", "N", "N", "B", "B", "B", "N", "N", "N", "N", "N", "B", "B", "B", "B", "N", "N", "N", "N", "B", "B", "B", "B", "N", "N", "N", "N", "B", "B", "B", "B", "N", "N", "N", "N", "B", "B", "B", "B", "N", "N", "N", "N", "B", "B", "B", "B", "N", "N", "N", "N", "B", "B", "B", "B", "B", "B", "N", "B", "B", "N", "N", "N", "N", "N", "B", "N", "B", "B", "N", "B", "B", "B", "B", "B", "N", "N", "N", "N", "N", "B", "N", "B", "B", "B", "N", "N", "B", "B", "B", "B", "N", "N", "N", "N", "Sc", "Sc", "Au", "Au", "Au", "Au", "Sc", "Sc", "Sc", "Au", "Sc", "Au", "Sc", "Au", "Sc", "Au"], "cartesian_positions_angstrom": [[-1.337, 2.918, -14.009], [3.917, 2.835, -13.75], [1.249, 1.031, -13.931], [1.295, 4.979, -13.738], [-1.058, 4.641, -11.772], [-1.445, 1.195, -11.861], [1.325, 2.904, -11.48], [-3.807, 3.422, -11.307], [-2.594, 2.661, -9.562], [2.531, 2.713, -9.559], [0.048, 6.285, -9.572], [0.017, 2.698, -9.56], [1.279, 1.815, -9.518], [-1.26, 1.942, -9.51], [-1.297, 5.546, -9.575], [1.275, 5.574, -9.254], [-1.272, 0.9, -8.348], [-1.282, 4.518, -8.352], [2.558, 3.608, -8.338], [-0.008, 3.614, -8.338], [-2.556, 3.64, -8.305], [1.275, 4.493, -8.281], [0.006, 0.017, -8.309], [-3.832, 4.498, -8.284], [-2.551, 2.713, -7.016], [-0.003, 6.325, -7.016], [2.558, 2.712, -7.022], [-0.006, 2.711, -7.024], [-1.274, 1.811, -7.026], [-1.282, 5.424, -7.035], [1.278, 1.812, -7.02], [1.277, 5.428, -6.979], [-1.279, 4.516, -5.754], [-1.276, 0.901, -5.752], [-0.005, 3.611, -5.751], [-2.553, 3.614, -5.741], [-0.001, -0.0, -5.741], [2.558, 3.61, -5.75], [1.276, 4.515, -5.737], [1.278, 0.902, -5.744], [0.0, 2.712, -4.47], [-1.274, 1.806, -4.471], [2.552, 2.711, -4.47], [-2.551, 2.708, -4.466], [-1.282, 5.42, -4.472], [1.276, 1.805, -4.47], [1.278, 5.422, -4.463], [-0.003, 6.32, -4.466], [1.278, 4.517, -3.194], [-1.278, 4.517, -3.194], [-1.278, 0.903, -3.194], [1.278, 0.903, -3.194], [-2.555, 3.613, -3.194], [0.0, 0.0, -3.194], [0.0, 3.613, -3.194], [2.555, 3.613, -3.194], [-2.555, 2.71, -1.916], [0.0, 6.323, -1.916], [0.0, 2.71, -1.916], [2.555, 2.71, -1.916], [-1.278, 5.42, -1.916], [1.278, 1.807, -1.916], [1.278, 5.42, -1.916], [-1.278, 1.807, -1.916], [-1.278, 4.517, -0.639], [1.278, 0.903, -0.639], [1.278, 4.517, -0.639], [-1.278, 0.903, -0.639], [-5.11, 3.613, -0.639], [2.555, 3.613, -0.639], [-2.555, 3.613, -0.639], [0.0, 3.613, -0.639], [0.0, 6.323, 0.639], [2.555, 2.71, 0.639], [-2.555, 2.71, 0.639], [0.0, 2.71, 0.639], [1.278, 1.807, 0.639], [-1.278, 1.807, 0.639], [-1.278, 5.42, 0.639], [1.278, 5.42, 0.639], [1.278, 0.903, 1.916], [-1.278, 0.903, 1.916], [-1.278, 4.517, 1.916], [1.278, 4.517, 1.916], [2.555, 3.613, 1.916], [0.0, 3.613, 1.916], [-5.11, 3.613, 1.916], [-2.555, 3.613, 1.916], [2.555, 2.71, 3.194], [0.0, 2.71, 3.194], [0.0, 6.323, 3.194], [-2.555, 2.71, 3.194], [-1.278, 1.807, 3.194], [1.278, 5.42, 3.194], [1.278, 1.807, 3.194], [-1.278, 5.42, 3.194], [-2.553, 3.612, 4.466], [2.554, 3.616, 4.468], [1.279, 0.902, 4.466], [0.0, 0.001, 4.471], [-0.001, 3.615, 4.471], [-1.277, 4.518, 4.469], [-1.276, 0.904, 4.469], [1.275, 4.518, 4.47], [-2.552, 2.708, 5.743], [2.552, 2.71, 5.738], [1.274, 1.806, 5.743], [-0.0, 6.322, 5.752], [-1.277, 5.423, 5.744], [-1.271, 1.804, 5.75], [0.002, 2.711, 5.752], [1.276, 5.418, 5.75], [-2.55, 3.624, 6.983], [2.553, 3.615, 7.017], [-0.01, 0.007, 7.024], [0.01, 3.617, 7.036], [1.272, 0.9, 7.016], [-1.279, 0.908, 7.024], [1.278, 4.522, 7.023], [-1.267, 4.519, 7.016], [2.554, 2.692, 8.284], [1.281, 1.829, 8.303], [-2.552, 2.684, 8.281], [-1.285, 5.437, 8.31], [-1.266, 1.809, 8.339], [1.273, 5.415, 8.34], [-0.007, 6.321, 8.345], [0.01, 2.711, 8.352], [-2.552, 3.765, 9.254], [-0.017, 0.135, 9.508], [0.02, 3.738, 9.575], [2.555, 3.621, 9.519], [3.816, 4.504, 9.56], [1.301, 4.518, 9.56], [-3.793, 4.466, 9.563], [-1.325, 4.477, 9.572], [-2.58, 5.228, 11.307], [2.508, 4.712, 11.481], [-0.219, 2.836, 11.774], [0.169, 6.614, 11.862], [-2.571, 3.175, 13.742], [2.576, 2.841, 13.932], [0.059, 1.111, 14.007], [-0.088, 4.644, 13.754], [-2.498, 4.711, 16.224], [0.077, 3.184, 16.13], [2.462, 4.879, 15.927], [-0.177, 6.301, 16.043], [-0.011, 1.095, 18.174], [-2.336, 2.689, 18.352], [0.144, 4.877, 18.466], [2.533, 3.193, 18.265]]}}], "notes_on_the_results": {"notes": ["the search could add or remove atoms at the chemical potentials given, as if from a reservoir, and the interface energy includes what that gained; had the two crystals been their only source, with pure elements left over, the same cells would give 2.99 J/m², or less if those elements reacted in turn"]}, "run_times": ["structure search with the learned potential PET-MAD, 3 runs (145 to 224 atoms): 578 to 848 s each on 16 vCPUs (AMD EPYC, Intel Xeon).", "r²SCAN relaxation in our DFT code, 3 runs (145 to 224 atoms): 237 to 854 s each on 16 vCPUs (AMD EPYC).", "r²SCAN single point in our DFT code (224 atoms): 935 s on 16 vCPUs (Intel Xeon).", "r²SCAN single point in our DFT code, 2 runs (145 to 152 atoms): 70 to 95 s each on 16 vCPUs (AMD EPYC)."]}